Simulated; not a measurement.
{"formula": "MgMoO4", "space_group": "Cmcm", "property": "electronic permittivity and Born charges", "method": {"name": "HSE06 perturbation theory, with the ions held, on the structure from r²SCAN", "program": "dft", "known_error": "In our tests of HSE06 on 19 crystals without moments, the electronic permittivity was typically 2% from the measured one, and at worst 35% too low."}, "notes": ["The indices and the reflectance, at normal incidence, hold well below the gap and above the vibrations, and the polarisability is by Clausius and Mossotti's relation. A single permittivity is a mean over directions, and the single index and the reflectance follow from the mean electronic permittivity. The principal indices are listed lowest first, and the birefringence is their spread.", "Tensors have x along a and y in the plane of a and b, and a Born tensor is that of the atom at its site's listed position, with a row for each direction of the field. An element's sites are numbered in the structure's order.", "The structure's stability wasn't tested in HSE06.", "The remaining notes are on the crystal's structure and ground state.", "In a wide-gap oxide of Ti, V, Nb, Ta, Mo or W, the gap in r²SCAN is typically 0 to 15% below the measured edge of absorption, by our tests."], "caution": "The crystal's structure or ground state is in some doubt; see the notes after the results.", "values": {"electronic_permittivity": 3.13, "refractive_index": 1.77, "principal_refractive_indices": [1.755, 1.769, 1.785], "birefringence": 0.03, "reflectance_below_the_gap": 0.077, "electronic_polarisability_Å3_per_formula_unit": 7.79, "electronic_permittivity_tensor": [[3.19, 0, 0], [0, 3.13, 0], [0, 0, 3.08]], "born_charges_e": [{"site": "Mg", "mean": 2.56, "tensor": [[2.89, 0, 0], [0, 2.63, -0.78], [0, 0.63, 2.15]]}, {"site": "Mo", "mean": 3.97, "tensor": [[4.01, 0, 0], [0, 3.98, 0], [0, 0, 3.92]]}, {"site": "O1", "mean": -1.47, "tensor": [[-0.79, 0, 0], [0, -1.72, -0.8], [0, -1.16, -1.89]]}, {"site": "O2", "mean": -1.79, "tensor": [[-2.66, 1.02, 0], [1.04, -1.58, 0], [0, 0, -1.14]]}]}, "measured": ["Measured on MgMoO4 (C2/m): refractive index 1.84 (powder, at 589 nm, greatest principal value, grain immersion in white light).", "Measured on MgMoO4 (C2/m): refractive index 1.82 (powder, at 589 nm, least principal value, grain immersion in white light)."], "structure": {"cell": {"a": 5.738, "b": 8.616, "c": 6.351}, "sites": [["Mg", "4a", 0, 0, 0], ["Mo", "4c", 0, 0.3562, 0.25], ["O", "8f", 0, 0.2376, 0.0296], ["O", "8g", 0.2421, 0.9763, 0.25]], "relaxed_in": "r²SCAN", "starting_structure": "a calculated one from the Open Quantum Materials Database"}, "ground_state": {"method": "r²SCAN", "program": "dft", "energy_above_hull_meV_per_atom": 8, "magnetic_order": "none"}, "notes_on_the_results": {"notes": ["The remaining notes are on the crystal's structure and ground state.", "The crystal lies 8 meV per atom above another structure of this formula, a measured one (COD 2300504) in space group C2/m."]}, "run_times": {"this_property": ["HSE06 single point (12 atoms, 16 k-points): 10 s on 16 vCPUs (AMD EPYC).", "HSE06 DFPT permittivity and Born charges with their ground state (12 atoms, 16 k-points): 2.7 min on 16 vCPUs (AMD EPYC).", "Together these used 45 vCPU-minutes."]}}